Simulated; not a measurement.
{"formula": "CrIrAl5", "space_group": "P4/mmm", "property": "optical response and colour of a metal", "method": {"name": "r²SCAN", "program": "dft", "known_error": "In our tests on 21 metals, its reflectance near 633 nm missed the measured one by 4 percentage points in the median, but by 19 to 28 in copper, TiN and AuAl₂, and in an earlier test by 38 in VN."}, "notes": ["The spectrum is that of independent particles, without local fields or spin–orbit coupling. The free electrons' damping isn't calculated, but taken as 0.1 eV. The transitions between bands are smeared by 0.1 eV, and their lifetimes, which would smooth peaks and dips, are left out.", "A reflectance is a flat surface's at normal incidence, and the colour is that of its mirror reflection in daylight. They and ε are means over polarisations. The film is free-standing and has that mean ε, and the sunlight is AM1.5G. The sphere is far smaller than the wavelength, and a value for a range is a mean over photon energy. The dip is the lowest clear local minimum from 390 to 750 nm, and its place is only rough.", "These are the figures of the magnetic order that is given, and can change much with that order. The plasma energy and colour can be far off if the moments are false.", "The lowest plasmon is taken as the first energy at which ε₁ rises through zero with an ε₂ under 2, or under 5 if that zero is sharp. The strongest peak of energy loss can lie far higher. Over 8 eV ε₁ often grazes zero, so the plasmon can be many eV wide, and another zero could have counted. Its energy hasn't been tested against measurement.", "The remaining notes are on the crystal's structure and ground state.", "r²SCAN puts the magnetic metals Cr, Fe and Co too low in energy beside many of their compounds, so one that has been made can seem unstable, most of all where that element is among its competing phases.", "r²SCAN can give a metal moments that are too large, or that the real one lacks, and can choose the wrong order."], "caution": "The crystal's structure or ground state is in some doubt; see the notes after the results.", "structure": {"cell": {"a": 4.192, "c": 6.339}, "sites": [["Cr", "1a", 0, 0, 0], ["Ir", "1b", 0, 0, 0.5], ["Al", "1c", 0.5, 0.5, 0], ["Al", "4i", 0, 0.5, 0.2846]], "relaxed_in": "r²SCAN", "starting_structure": "a calculated one from the Alexandria database"}, "values": {"unscreened_plasma_energy_of_free_electrons_eV": 4.8, "least_unscreened_plasma_energy_over_polarisations_eV": 3.81, "polarisation_of_plasmon_and_onset": "across c", "lowest_plasmon_eV": 17.74, "interband_onset_eV": null, "reflectance_percent": {"450 nm": 47, "550 nm": 52, "633 nm": 56, "650 nm": 56}, "permittivity_at_633_nm": {"ε1": -1.8, "ε2": 21}, "dip_in_reflectance": {"wavelength_nm": 420, "reflectance_percent": 44}, "interband_ε2": {"0.5 eV": 33, "0.75 eV": 35, "1 eV": 26, "1.25 eV": 23, "1.5 eV": 24, "2 eV": 20, "3 eV": 13, "5 eV": 10}, "plasmonic_quality_−ε1/ε2_at_633_nm": 0.09, "colour_CIELAB": {"L*": 78, "a*": 0, "b*": 5, "C*": 5}, "sunlight_absorbed_by_an_opaque_piece_percent": 43, "daylight_through_a_10_nm_film_percent": 25, "width_of_hyperbolic_range_eV": 0.0, "absorption_of_a_small_sphere_in_water_um2_per_um3": {"400 to 700 nm": 16, "700 to 1350 nm": 5.6}, "mean_interband_ε2_from_800_to_2500_nm": 28}, "ground_state": {"method": "r²SCAN", "program": "dft", "energy_above_hull_meV_per_atom": 81, "magnetic_order": "ferromagnetic", "kind_of_order_is_decided_in_this_method": false}, "notes_on_the_results": {"notes": ["The free electrons' plasma energy is 4.80 eV (5.2 across c and 3.8 along c). The plasmon is given for light polarised across c, where the crystal conducts best. That polarisation's ε₁ first rises through zero at 1.46 eV, but with an ε₂ of 23 that is too damped to count as a plasmon. The lowest zero that is sharp, or has little loss, is the plasmon at 17.74 eV.", "For light polarised across c, the ε₂ of the transitions between bands is already over 1 at 0.3 eV, the lowest energy that is looked at, so no onset is given. A clear window, in which it stays under 1 just above the plasmon, is looked for only where the plasmon lies under 5 eV.", "At 633 nm, depending on the polarisation, it reflects 58% across c and 50% along c, a contrast of 8 points.", "The absorption of a small sphere of it in water has no strong, clear peak between 0.5 and 5 eV, but rises to 54 μm² per μm³ by 5 eV. The sphere's plasmon needs ε₁ near −3.5 and a small ε₂.", "From 1.98 eV to 2.84 eV, ε₁ is negative for one polarisation and positive for another, and that is the widest of several such stretches. But to count as hyperbolic it has to be larger in size than ε₂ in both, and no such range is 0.05 eV wide. Within that stretch it comes nearest at 2.11 eV, where ε is −3.2 + 19i across c and 2.5 + 15i along c.", "The remaining notes are on the crystal's structure and ground state.", "The magnetic order is undecided, since the lowest states are too close to rank with confidence."]}, "run_times": {"this_property": ["r²SCAN single point with independent-particle optics (7 atoms, 784 k-points, 196-point k-mesh for the optics, 70 bands, k·p interpolation between the k-points, spin-polarised): 47 s on 4 vCPUs (AMD EPYC)."]}}